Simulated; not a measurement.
{"formula": "CaZrGeO5", "space_group": "P-1", "property": "infrared spectrum", "method": {"name": "r²SCAN, from the harmonic vibrations at Γ and the Born charges", "program": "dft", "known_error": "In our tests of r²SCAN on 200 measured infrared and Raman lines of 41 crystals, half of the frequencies were within 1.6% and nine in ten within 7%, soft ones worst, but no intensity was compared with a measurement."}, "notes": ["By symmetry, the optical modes are 21Ag, seen in Raman spectra alone; and 24Au, seen in infrared spectra alone.", "The lines are at their harmonic, transverse frequencies. Stability away from Γ wasn't calculated. Intensities are areas, averaged over directions and for a mole of the formula as it's written. A relative one has the largest as 100, and is null where symmetry forbids the line. Only the main shares of the kinetic energy are given. A line with no motion named may still stretch bonds.", "The remaining notes are on the crystal's structure and ground state.", "The gap in r²SCAN is typically 20 to 30% too narrow, by our tests."], "caution": "Some of these results are doubtful; see the notes after them.", "structure": {"cell": {"a": 5.579, "b": 5.79, "c": 7.469, "alpha": 104.42, "beta": 101.78, "gamma": 107.29}, "sites": [["Ca", "2i", 0.3462, 0.6811, 0.2052], ["Zr", "1a", 0, 0, 0], ["Zr", "1b", 0, 0, 0.5], ["Ge", "2i", 0.3148, 0.6747, 0.7508], ["O", "2i", 0.0734, 0.6627, 0.8728], ["O", "2i", 0.1028, 0.9303, 0.2509], ["O", "2i", 0.2829, 0.3748, 0.6045], ["O", "2i", 0.3112, 0.891, 0.6251], ["O", "2i", 0.3975, 0.2459, 0.0567]], "relaxed_in": "r²SCAN", "starting_structure": "a calculated one from the Materials Project"}, "values": {"infrared_active_lines": 24, "strongest_line_cm-1": 728, "its_intensity_km_per_mol": 914, "total_intensity_km_per_mol": 7683, "highest_polar_longitudinal_frequency_cm-1": 850, "lines": [{"frequency_cm-1": 102, "symmetry": "Ag", "relative_intensity": null, "raman_active": true, "kinetic_energy": "O 44%, Ca 39%, Ge 17%"}, {"frequency_cm-1": 105, "symmetry": "Au", "relative_intensity": 6, "raman_active": false, "kinetic_energy": "Ca 66%, Zr 20%"}, {"frequency_cm-1": 115, "symmetry": "Ag", "relative_intensity": null, "raman_active": true, "kinetic_energy": "Ca 63%, O 25%"}, {"frequency_cm-1": 126, "symmetry": "Au", "relative_intensity": 0, "raman_active": false, "kinetic_energy": "Zr 49%, O 33%"}, {"frequency_cm-1": 130, "symmetry": "Au", "relative_intensity": 0, "raman_active": false, "kinetic_energy": "Zr 54%, O 27%, Ca 16%"}, {"frequency_cm-1": 147, "symmetry": "Ag", "relative_intensity": null, "raman_active": true, "kinetic_energy": "O 51%, Ge 37%", "motion": "shifts GeO₄ groups"}, {"frequency_cm-1": 153, "symmetry": "Au", "relative_intensity": 32, "raman_active": false, "kinetic_energy": "Zr 43%, O 26%, Ge 25%"}, {"frequency_cm-1": 156, "symmetry": "Ag", "relative_intensity": null, "raman_active": true, "kinetic_energy": "O 53%, Ge 36%", "motion": "shifts GeO₄ groups"}, {"frequency_cm-1": 182, "symmetry": "Au", "relative_intensity": 31, "raman_active": false, "kinetic_energy": "O 63%, Ca 21%"}, {"frequency_cm-1": 190, "symmetry": "Au", "relative_intensity": 10, "raman_active": false, "kinetic_energy": "O 63%, Ca 16%"}, {"frequency_cm-1": 192, "symmetry": "Ag", "relative_intensity": null, "raman_active": true, "kinetic_energy": "Ge 46%, O 42%"}, {"frequency_cm-1": 223, "symmetry": "Ag", "relative_intensity": null, "raman_active": true, "kinetic_energy": "Ca 70%, O 17%"}, {"frequency_cm-1": 224, "symmetry": "Au", "relative_intensity": 18, "raman_active": false, "kinetic_energy": "O 56%, Zr 28%"}, {"frequency_cm-1": 227, "symmetry": "Au", "relative_intensity": 22, "raman_active": false, "kinetic_energy": "O 35%, Ca 31%, Ge 19%"}, {"frequency_cm-1": 243, "symmetry": "Au", "relative_intensity": 40, "raman_active": false, "kinetic_energy": "O 41%, Zr 39%, Ca 18%"}, {"frequency_cm-1": 250, "symmetry": "Ag", "relative_intensity": null, "raman_active": true, "kinetic_energy": "Ca 63%, O 28%"}, {"frequency_cm-1": 258, "symmetry": "Au", "relative_intensity": 24, "raman_active": false, "kinetic_energy": "O 46%, Zr 43%"}, {"frequency_cm-1": 261, "symmetry": "Ag", "relative_intensity": null, "raman_active": true, "kinetic_energy": "O 76%, Ge 21%"}, {"frequency_cm-1": 266, "symmetry": "Au", "relative_intensity": 44, "raman_active": false, "kinetic_energy": "O 68%, Zr 19%"}, {"frequency_cm-1": 270, "symmetry": "Au", "relative_intensity": 2, "raman_active": false, "kinetic_energy": "Zr 50%, O 34%"}, {"frequency_cm-1": 281, "symmetry": "Ag", "relative_intensity": null, "raman_active": true, "kinetic_energy": "O 80%"}, {"frequency_cm-1": 300, "symmetry": "Au", "relative_intensity": 27, "raman_active": false, "kinetic_energy": "Ca 43%, O 36%, Zr 20%"}, {"frequency_cm-1": 320, "symmetry": "Ag", "relative_intensity": null, "raman_active": true, "kinetic_energy": "O 90%", "motion": "turns GeO₄ groups"}, {"frequency_cm-1": 337, "symmetry": "Au", "relative_intensity": 64, "raman_active": false, "kinetic_energy": "O 75%", "motion": "bends GeO₄ groups"}, {"frequency_cm-1": 339, "symmetry": "Ag", "relative_intensity": null, "raman_active": true, "kinetic_energy": "O 96%", "motion": "bends GeO₄ groups"}, {"frequency_cm-1": 379, "symmetry": "Au", "relative_intensity": 83, "raman_active": false, "kinetic_energy": "O 63%, Zr 23%", "motion": "stretches Zr–O"}, {"frequency_cm-1": 389, "symmetry": "Au", "relative_intensity": 9, "raman_active": false, "kinetic_energy": "O 86%", "motion": "bends GeO₄ groups"}, {"frequency_cm-1": 392, "symmetry": "Ag", "relative_intensity": null, "raman_active": true, "kinetic_energy": "O 92%", "motion": "bends GeO₄ groups"}, {"frequency_cm-1": 407, "symmetry": "Au", "relative_intensity": 6, "raman_active": false, "kinetic_energy": "O 61%, Ge 23%", "motion": "bends GeO₄ groups"}, {"frequency_cm-1": 424, "symmetry": "Ag", "relative_intensity": null, "raman_active": true, "kinetic_energy": "O 84%, Ge 16%", "motion": "bends GeO₄ groups"}, {"frequency_cm-1": 440, "symmetry": "Au", "relative_intensity": 46, "raman_active": false, "kinetic_energy": "O 70%, Ge 19%", "motion": "bends GeO₄ groups"}, {"frequency_cm-1": 442, "symmetry": "Ag", "relative_intensity": null, "raman_active": true, "kinetic_energy": "O 85%", "motion": "bends GeO₄ groups"}, {"frequency_cm-1": 467, "symmetry": "Ag", "relative_intensity": null, "raman_active": true, "kinetic_energy": "O 88%", "motion": "bends GeO₄ groups"}, {"frequency_cm-1": 486, "symmetry": "Au", "relative_intensity": 98, "raman_active": false, "kinetic_energy": "O 83%, Zr 17%", "motion": "stretches Zr–O"}, {"frequency_cm-1": 497, "symmetry": "Au", "relative_intensity": 41, "raman_active": false, "kinetic_energy": "O 85%", "motion": "stretches Zr–O"}, {"frequency_cm-1": 504, "symmetry": "Ag", "relative_intensity": null, "raman_active": true, "kinetic_energy": "O 94%"}, {"frequency_cm-1": 667, "symmetry": "Au", "relative_intensity": 79, "raman_active": false, "kinetic_energy": "O 86%", "motion": "stretches Ge–O antisymmetrically"}, {"frequency_cm-1": 678, "symmetry": "Ag", "relative_intensity": null, "raman_active": true, "kinetic_energy": "O 94%", "motion": "stretches Zr–O"}, {"frequency_cm-1": 697, "symmetry": "Ag", "relative_intensity": null, "raman_active": true, "kinetic_energy": "O 88%", "motion": "stretches Ge–O antisymmetrically"}, {"frequency_cm-1": 728, "symmetry": "Au", "relative_intensity": 100, "raman_active": false, "kinetic_energy": "O 84%, Ge 16%", "motion": "stretches Ge–O antisymmetrically"}, {"frequency_cm-1": 731, "symmetry": "Au", "relative_intensity": 51, "raman_active": false, "kinetic_energy": "O 85%", "motion": "stretches Ge–O antisymmetrically"}, {"frequency_cm-1": 755, "symmetry": "Ag", "relative_intensity": null, "raman_active": true, "kinetic_energy": "O 85%, Ge 15%", "motion": "stretches Ge–O antisymmetrically"}, {"frequency_cm-1": 808, "symmetry": "Au", "relative_intensity": 6, "raman_active": false, "kinetic_energy": "O 98%", "motion": "stretches Ge–O symmetrically"}, {"frequency_cm-1": 815, "symmetry": "Ag", "relative_intensity": null, "raman_active": true, "kinetic_energy": "O 97%", "motion": "stretches Ge–O"}, {"frequency_cm-1": 858, "symmetry": "Ag", "relative_intensity": null, "raman_active": true, "kinetic_energy": "O 94%", "motion": "stretches Ge–O"}]}, "ground_state": {"method": "r²SCAN", "program": "dft", "energy_above_hull_meV_per_atom": 10, "magnetic_order": "none"}, "notes_on_the_results": {"notes": ["The second strongest line, at 486 cm⁻¹, is 98% as strong as the strongest, so a small error could make them change places.", "The Born charges, as means over directions and each element's atoms, are 2.46 for Ca, 5.52 for Zr, 3.44 for Ge and −2.28 for O."]}, "run_times": {"this_property": ["r²SCAN DFPT Γ-point phonons, permittivity and Born charges with their ground state (16 atoms, 48 k-points, 48-point k-mesh for the density and further k-points of its own for the field's response): 41 s on 16 vCPUs (AMD EPYC)."]}}